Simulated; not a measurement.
{"formula": "CaSnSiO5", "space_group": "C2/c", "property": "a first look at the mean thermal expansion and, from orthorhombic up, each axis's", "method": {"name": "quasi-harmonic phonons in a learned potential, starting from the crystal as relaxed in r²SCAN", "program": "the learned potential PET-OMat", "settings": {"potential": "PET-OMat"}, "run_in": "PET-OMat", "by_quantity": ["bulk modulus: PET-OMat, Reuss's bound at 300 K, on a structure that the potential relaxed and DFT didn't", "Grüneisen parameter: PET-OMat, quasi-harmonic to first order, on a structure that the potential relaxed and DFT didn't, at 300 K", "heat capacity: PET-OMat, quasi-harmonic to first order, at constant pressure, on a structure that the potential relaxed and DFT didn't, at 300 K", "linear thermal expansion: PET-OMat, quasi-harmonic to first order, on a structure that the potential relaxed and DFT didn't, at 300 K; a mean over directions", "mean linear thermal expansion: PET-OMat, quasi-harmonic to first order, on a structure that the potential relaxed and DFT didn't; a mean over directions"], "in_general": "The potential, not DFT, relaxes the crystal, whose phonons are calculated with it pulled and pushed. Grüneisen's relation gives the expansion, at the volume of 0 K. A potential's phonons can change erratically with strain. Which axis expands most is often wrong. The potential gives the forces and stresses. Our own scripts relax the crystal and take its compliance and force constants by finite differences, phonopy interpolates those, and the scripts sum over the modes.", "caveats": ["This first-order formula was chosen here over the full quasi-harmonic one because it matched measured expansions better, and this crystal may have been among those compared."]}, "values": {"mean_linear_thermal_expansion_at_300_K_by_a_learned_potential_in_10⁻⁶/K": 4.6, "mean_linear_thermal_expansion_from_300_to_1000_K_by_a_learned_potential_in_10⁻⁶/K": 6.0, "mean_Grüneisen_parameter_at_300_K_by_a_learned_potential": 0.58, "thermal_pressure_coefficient_at_300_K_by_a_learned_potential_in_MPa/K": 1.37, "Reuss_bulk_modulus_at_300_K_by_a_learned_potential_in_GPa": "99.7 (and 103.8 at 0 K without vibrations)", "heat_capacity_at_constant_pressure_at_300_K_by_a_learned_potential_in_J/(K·mol_of_atoms)": 18.2, "thermal_expansion_along_a_at_300_K_by_a_learned_potential_in_10⁻⁶/K": null, "thermal_expansion_along_b_at_300_K_by_a_learned_potential_in_10⁻⁶/K": null, "thermal_expansion_along_c_at_300_K_by_a_learned_potential_in_10⁻⁶/K": null}, "structure": {"cell": {"a": 6.696, "b": 8.902, "c": 7.172, "beta": 113.5}, "sites": [["Ca", "4e", 0, 0.3369, 0.25], ["Sn", "4a", 0, 0, 0], ["Si", "4e", 0, 0.6813, 0.25], ["O", "4e", 0, 0.0876, 0.25], ["O", "8f", 0.1093, 0.2131, 0.628], ["O", "8f", 0.1752, 0.4334, 0.9123]], "relaxed_in": "r²SCAN", "starting_structure": "a measured one from the Crystallography Open Database"}, "notes_on_the_results": {"notes": ["Thermal expansion, quasi-harmonic to first order, in the learned potential PET-OMat, which learned PBE. The potential itself relaxed the crystal, to 12.72 Å³ per atom, and every value here is for that structure, which DFT didn't relax. The phonons are on a dense mesh, with the crystal pulled and pushed a little. This tool gives the axes only where the symmetry is clearly orthorhombic or higher. It leaves out electrons, spins, defects, melting and other changes of phase, and any anharmonicity beyond the modes' shift with strain.", "At 300 K the mean linear coefficient is 4.6 × 10⁻⁶/K. The mean coefficient is 0.8 at 100 K, 3.2 at 200 K, 5.3 at 400 K, 5.8 at 500 K, 6.2 at 700 K, 6.5 at 1000 K and 6.6 at 1300 K, and averages 6.0 from 300 to 1000 K. The modes and the stiffness are kept as at 0 K, so a real crystal's coefficient usually rises further when hot.", "At 300 K the coefficient is the mean Grüneisen parameter, 0.58, times the heat capacity, 2.35 J/(K cm³), over three times the bulk modulus, 100.5 GPa by Reuss's bound, all at the volume that zero-point motion gives at 0 K. The first two multiply to the thermal pressure coefficient, by which the pressure rises at fixed volume: 1.37 MPa/K.", "The lowest third of the modes, at 150 cm⁻¹ on average and with 40% of their kinetic energy on O, have a Grüneisen parameter of 0.27, and add 0.9 × 10⁻⁶/K to the mean coefficient. For the middle third (338 cm⁻¹, 71% on O) those are 0.88 and 2.5, and for the highest (710 cm⁻¹, 76% on O) 0.73 and 1.1.", "Modes with a negative Grüneisen parameter, which stiffen as the crystal swells, take 1.8 × 10⁻⁶/K from the mean coefficient, which is 28% of what the rest adds. They lie at 34 cm⁻¹ on average, with 76% of their kinetic energy on Ca.", "Zero-point motion changes the static crystal's volume by +0.70%, and warming to 300 K by a further +0.17%. That takes the bulk modulus from the static crystal's 103.8 GPa to 99.7. The heat capacity at 300 K is 18.1 J/(K·mol of atoms) at constant volume, and 18.2 at constant pressure."]}, "run_times": {"this_calculation": ["The learned potential PET-OMat, relaxation (16 atoms): 12 s on 4 vCPUs (AMD EPYC).", "The learned potential PET-OMat, relaxation, and quasi-harmonic phonons in supercells (16-atom unit cell): 2.0 min on 4 vCPUs (AMD EPYC).", "Together these used 8.7 vCPU-minutes."]}}